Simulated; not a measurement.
{"formula": "CoNi6Cu2", "space_group": "P-6m2", "property": "orbital make-up of the electronic states", "method": {"name": "r²SCAN, with Löwdin's projections of the states", "program": "our DFT code", "known_error": "In our tests on 61 crystals, our DFT code and VASP agreed within 0.05 eV on a centre and 1 point on a share nine times in ten, but another choice of orbitals often changes a share by 10 to 60% of itself, and typically moves a centre by 0.1 eV, or by 0.3 for an early metal's d and 0.7 for a metal's p."}, "notes": ["Our DFT code projects the states on free atoms' orbitals, made orthogonal by Löwdin's method, and our own script averages over energy, so counts and shares are approximate.", "A shell's centre is the mean energy of the middle 80% of its filled states, over all its element's atoms, and its marks are the means around their 10% and 90% points. Its count includes its share of the bonds, so a formally empty shell has one too.", "Energies are from the Fermi level, and states are counted down to −12 eV. A shell may have gaps between its marks, so its centre is a mean and needn't be a level. Weight in a distant band can pull a mark far out, and the centre too.", "Densities of states are of both spins, and are converged to about 5%, except beside narrow peaks and in dips. Those at the Fermi level are averaged over about 0.1 eV, so beside a steep edge they take in its tail.", "The rest of the states lies in shells that aren't named, such as most elements' outer s, or in no orbital, as between the atoms. Most metals' empty p shells aren't projected on, so their neighbours' counts and shares take in part of that weight.", "The remaining notes are on the crystal's structure and ground state.", "r²SCAN puts the magnetic metals Cr, Fe and Co too low in energy beside many of their compounds, so one that has been made can seem unstable, most of all where that element is among its competing phases.", "r²SCAN can give a metal moments that are too large, or that the real one lacks, and can choose the wrong order."], "caution": "The crystal's structure or ground state is in some doubt; see the notes after the results.", "structure": {"cell": {"a": 2.46, "c": 18.629}, "sites": [["Co", "1a", 0, 0, 0], ["Ni", "2g", 0, 0, 0.2159], ["Ni", "2g", 0, 0, 0.4384], ["Ni", "2h", "1/3", "2/3", 0.1076], ["Cu", "2h", "1/3", "2/3", 0.3273]], "relaxed_in": "r²SCAN", "starting_structure": "a calculated one from the Alexandria database"}, "values": {"filled_shells": {"Co 3d": {"electrons_per_atom": 7.7, "centre_eV": -3.11, "lower_mark_eV": -5.3, "upper_mark_eV": -1.1}, "Ni 3d": {"electrons_per_atom": 8.8, "centre_eV": -2.14, "lower_mark_eV": -4.2, "upper_mark_eV": -0.6}, "Cu 3d": {"electrons_per_atom": 9.8, "centre_eV": -3.03, "lower_mark_eV": -4.6, "upper_mark_eV": -1.4}}, "states_at_the_fermi_level_per_eV_per_atom": 0.93, "mean_states_per_eV_per_atom_in_ranges_from_the_fermi_level": {"−1.5 to 0 eV": 1.78, "−0.3 to 0 eV": 1.14, "0 to 0.3 eV": 0.87, "0 to 1.5 eV": 0.64}, "shares_at_the_fermi_level_percent": {"Ni 3d": 77, "Co 3d": 8, "Cu 3d": 4, "the rest": 11}, "states_at_the_fermi_level_per_eV_per_atom_of_its_element": {"Co 3d": 0.64, "Ni 3d": 1.07, "Cu 3d": 0.15}}, "ground_state": {"method": "r²SCAN", "program": "our DFT code", "energy_above_hull_meV_per_atom": 91, "magnetic_order": "ferromagnetic", "kind_of_order_is_decided_in_this_method": false}, "notes_on_the_results": {"notes": ["Within 1.5 eV of the Fermi level the density of states, per eV and atom and averaged over about 0.1 eV, is highest (2.83) at −1.30 eV. Within 1.5 eV of the Fermi level it is lowest (0.31) at the upper end of that range.", "The remaining notes are on the crystal's structure and ground state.", "The magnetic order is undecided, since the lowest states are too close to rank with confidence."]}, "run_times": {"this_property": ["Our DFT code, r²SCAN single point with density of states (9 atoms, 768 k-points, 3,844-point k-mesh for the density of states, spin-polarised): 2.5 min on 16 vCPUs (Intel Xeon)."]}}